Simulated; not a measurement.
{"formula": "CdSnBi2", "space_group": "Fm-3m", "property": "Mössbauer parameters", "of": {"nucleus": "119Sn"}, "method": {"name": "r²SCAN+rVV10", "program": "dft", "known_error": "In our tests its isomer shifts missed 27 measured ones by 0.12 mm/s on average, and its splittings were typically a quarter off, and too large for tin(II)."}, "notes": ["The parameters are for atoms at rest. Velocities are for the γ ray of 23.87 keV.", "The isomer shift is against CaSnO₃ or SnO₂, from the density at the nucleus by a straight line that is fitted to the measured shifts of 27 sites. How well it ranks similar crystals hasn't been tested.", "The values leave out spin–orbit coupling."], "caution": "The crystal's structure or ground state is in some doubt; see the notes after the results.", "structure": {"cell": {"a": 7.648}, "sites": [["Cd", "4a", 0, 0, 0], ["Sn", "4b", 0.5, 0.5, 0.5], ["Bi", "8c", 0.25, 0.25, 0.25]], "relaxed_in": "r²SCAN+rVV10", "starting_structure": "a calculated one from the Alexandria database"}, "values": {"sites": {"Sn": {"isomer_shift_mm_per_s": 3.1, "quadrupole_splitting_mm_per_s": 0}}}, "ground_state": {"method": "r²SCAN+rVV10", "program": "dft", "energy_above_hull_meV_per_atom": 169, "magnetic_order": "none"}, "notes_on_the_results": {"notes": ["By Löwdin's projections, Sn's valence shell holds 1.81 s and 2.35 p electrons. These counts move charge from anions to cations, so they compare only between sites with like neighbours, and to about 0.03 electron. In a few test crystals an s electron was worth about +3.6 mm/s of shift, and a p electron −0.4.", "The remaining notes are on the crystal's structure and ground state.", "Another structure of this formula, one built by analogy with a form of CdSnSb₂, in space group I-42d, lies 87 meV per atom below the crystal.", "Spin–orbit coupling takes the ground state's density of states at the Fermi level from 0.47 to 0.58 per eV per atom."]}, "run_times": {"this_property": ["r²SCAN+rVV10 single point with electric field gradients (4 atoms, 21×21×21 k-mesh): 9 s on 16 vCPUs (AMD EPYC).", "r²SCAN+rVV10 single point with electric field gradients (4 atoms, 15×15×15 k-mesh): 14 s on 4 vCPUs (AMD EPYC).", "r²SCAN+rVV10 single point (4 atoms, 12×12×12 k-mesh): 12 s on 4 vCPUs (AMD EPYC).", "Together these used 4.1 vCPU-minutes."]}}